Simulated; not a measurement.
{"formula": "Fe4NiPd15", "space_group": "P4/mmm", "property": "electric field gradients and quadrupole couplings", "method": {"name": "r²SCAN", "program": "dft", "known_error": "In our tests on 74 crystals, none a known magnet or with a U, 83 quadrupole couplings lay typically 10% from the measured ones, but small ones can be far off, and in four salts with nearly degenerate d orbitals Fe's Mössbauer splittings were mostly 1.6 to 3 times too large."}, "notes": ["The gradients are those of the magnetic state, whose order, uneven filling of the orbitals or slight distortion can give a site a gradient or an asymmetry that the structure's symmetry forbids.", "The remaining notes are on the crystal's structure and ground state.", "r²SCAN puts the magnetic metals Cr, Fe and Co too low in energy beside many of their compounds, so one that has been made can seem unstable, most of all where that element is among its competing phases.", "r²SCAN can give a metal moments that are too large, or that the real one lacks, and can choose the wrong order."], "caution": "Some of these results are doubtful; see the notes after them.", "values": {"sites": null}, "structure": {"cell": {"a": 3.856, "c": 19.247}, "sites": [["Fe", "2g", 0, 0, 0.1968], ["Fe", "2g", 0, 0, 0.3994], ["Ni", "1a", 0, 0, 0], ["Pd", "1c", 0.5, 0.5, 0], ["Pd", "2e", 0, 0.5, 0.5], ["Pd", "2h", 0.5, 0.5, 0.1996], ["Pd", "2h", 0.5, 0.5, 0.3997], ["Pd", "4i", 0, 0.5, 0.1001], ["Pd", "4i", 0, 0.5, 0.2995]], "relaxed_in": "r²SCAN", "starting_structure": "a calculated one from the Alexandria database"}, "ground_state": {"method": "r²SCAN", "program": "dft", "energy_above_hull_meV_per_atom": 28, "magnetic_order": "ferromagnetic"}, "notes_on_the_results": {"notes": ["The gradients are for atoms at rest. Vzz is the tensor's principal value of largest size, in 10²¹ V/m², and η its asymmetry. C_Q is the size of eQVzz/h, for ⁶¹Ni, which has spin 3/2 and Q = +162 mb (Stone, IAEA, INDC(NDS)-0833, 2021). A site's number counts its element's sites in the structure's order. None is given as a value, since a gradient at Ni didn't settle.", "The gradient at Ni didn't settle, since its Vzz of about −6.73 changes by 13.34 on a coarser mesh of k-points.", "Vzz at other sites: Fe1 −0.86, Fe2 +0.03, Pd1 −1.59, Pd2 −2.86, Pd3 −2.83, Pd4 −2.92, Pd5 −2.05, Pd6 −2.73. Vzz at Fe2 and Pd1 is unsure, since it changes much with the k-points.", "At another element's site that isn't called unsure, a coarser mesh of k-points may change the gradient by up to a quarter, or by 0.04 × 10²¹ V/m² where it is small."]}, "run_times": {"this_property": ["r²SCAN single point with electric field gradients (20 atoms, 676 k-points, spin-polarised): 5.8 min on 16 vCPUs (Intel Xeon).", "r²SCAN single point with electric field gradients (20 atoms, 324 k-points, spin-polarised): 8.4 min on 32 vCPUs (AMD EPYC).", "r²SCAN single point with electric field gradients, with its SCF unconverged, 2 runs (20 atoms, 324 k-points, spin-polarised): 4.3 to 11 min each on 16 vCPUs (Intel Xeon).", "Together these used 10 vCPU-hours."]}}